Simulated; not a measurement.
{"material": "amorphous Zn₆₂In₂₀Ga₁₃Sn₅ oxide", "nominal_atomic_percent": {"Ga": 5.87, "In": 9.03, "O": 54.85, "Sn": 2.26, "Zn": 27.99}, "how_its_cells_were_made": "The learned potential PET-MAD-S 1.6 cooled 6 melts of about 101 atoms (starting temperature 2700 to 3400 K) at 60 to 75 K/ps, with its pressure corrected to DFT's, to 45% of their starting temperature, and then to 300 K in a few ps. VASP, in r²SCAN+rVV10 without spin, then relaxed each glass's atoms and volume at 0 K. Springs kept the hot anions from pairing. So fast a quench leaves more disorder than a real glass has, and the composition may really crystallise or unmix.", "cell": "Number 4 of 6. One cell's values scatter about the glass's.", "atoms_in_the_cell": {"Ga": 6, "In": 8, "O": 52, "Sn": 2, "Zn": 27}, "structure": {"method": "A learned potential's quench, last relaxed in r²SCAN+rVV10 by our DFT code.", "cubic_cell_side_angstrom": 10.51, "positions_angstrom": {"Ga": [[3.24, 3.29, 3.2], [3.66, 0.64, 4.9], [6.15, 5.73, 9.92], [8.27, 7.97, 9.73], [3.59, 9.06, 7.47], [4.52, 10.26, 0.14]], "In": [[6.26, 2.44, 4.56], [1.67, 6.55, 7.31], [6.68, 7.29, 7.24], [6.84, 3.23, 8.16], [0.21, 6.13, 4.15], [9.64, 8.95, 6.7], [0.52, 3.23, 8.74], [4.7, 7.99, 4.78]], "O": [[5.69, 6.32, 5.66], [3.02, 0.19, 6.62], [6.37, 1.12, 8.39], [4.37, 6.8, 3.04], [7.05, 3.88, 2.83], [8.71, 0.45, 7.11], [2.63, 2.12, 4.54], [4.71, 3.9, 4.28], [6.5, 7.64, 9.41], [2.03, 2.57, 1.86], [2.5, 2.94, 9.1], [1.97, 4.72, 3.59], [9.31, 7.15, 0.54], [4.4, 5.75, 9.34], [0.42, 5.39, 8.72], [3.67, 10.26, 9.02], [5.33, 8.92, 6.82], [7.75, 0.86, 4.29], [2.62, 4.83, 6.64], [2.5, 7.93, 8.64], [1.29, 7.65, 3.19], [7.77, 8.59, 5.83], [1.14, 9.74, 0.89], [3.31, 9.63, 3.9], [8.66, 6.29, 3.61], [6.55, 3.84, 10.25], [9.77, 4.42, 1.31], [0.28, 10.06, 5.19], [7.54, 1.48, 1.07], [10.19, 4.15, 4.62], [10.37, 1.77, 10.14], [6.19, 8.79, 3.4], [4.59, 1.57, 0.28], [8.97, 3.42, 8.24], [3.79, 8.65, 0.85], [8.75, 9.71, 10.1], [2.94, 7.88, 6.05], [2.02, 6.1, 0.72], [7.58, 3.39, 5.87], [0.54, 2.41, 6.76], [4.9, 3.29, 7.36], [5.31, 0.97, 5.69], [0.23, 7.2, 5.95], [6.19, 9.74, 0.83], [6.47, 6.22, 1.23], [0.54, 9.9, 8.09], [10.08, 1.71, 2.56], [7.07, 5.39, 8.21], [4.3, 3.93, 1.69], [8.89, 7.45, 8.06], [8.77, 9.44, 2.73], [5.46, 1.4, 2.85]], "Sn": [[5.94, 2.75, 1.31], [6.98, 0.02, 2.61]], "Zn": [[9.03, 5.44, 8.17], [0.91, 1.12, 1.26], [9.62, 0.49, 8.88], [2.44, 8.98, 2.22], [1.56, 3.56, 5.52], [7.14, 0.34, 9.93], [9.87, 8.96, 1.23], [8.26, 4.5, 4.42], [3.3, 7.04, 10.21], [9.11, 2.6, 0.99], [0.25, 5.8, 0.2], [1.64, 8.72, 4.84], [2.65, 6.18, 2.47], [8.29, 5.68, 1.72], [5.52, 7.9, 1.68], [1.16, 0.62, 6.65], [4.45, 1.34, 7.74], [4.55, 4.79, 5.98], [7.95, 8.04, 3.99], [3.61, 4.32, 8.41], [6.85, 10.42, 6.45], [1.75, 9.55, 9.54], [9.64, 0.43, 3.91], [0.41, 3.49, 2.8], [9.1, 2.31, 6.48], [5.5, 5.22, 2.9], [3.13, 2.96, 0.34]]}}, "density": {"method": "The volume that VASP's r²SCAN+rVV10 gave after the learned potential's quench.", "known_error": "It was 4% from the measured density (root mean square) in 45 oxide glasses and dense films.", "g_per_cm3": 5.97}, "thermal_conductivity": {"method": "Calculated by the harmonic theory of Allen and Feldman, in r²SCAN+rVV10 without spin, by our plane-wave PAW DFT code. That relaxed the cell's atoms again at its volume, to 0.003 eV/Å, and found its force constants by perturbation theory, at 500 eV and Γ. They were interpolated to 4×4×4 wavevectors, with the long-ranged forces of the Born charges. A mode's diffusivity sums its couplings to the others by the heat flux, and we gave that sum's delta function a Gaussian's standard deviation of 1 meV, which is four spacings of the lower half of the modes. The modes have Bose–Einstein statistics, and the structure is frozen at every temperature. Anharmonicity, the long free paths of sound waves, any electrons' heat and a film's interfaces are left out.", "known_error": "It usually reads low, and it failed its check on films. For about 55 bulk oxide glasses at room temperature, it gave a median 0.8 of the measured value, and 0.65 to 1.1 for eight in ten. About a quarter of those were measured as diffusivities, which we multiplied by our own heat capacities. For 19 oxide and nitride films the median was 0.8 too, but that range was 0.5 to 1.6, and it predicted the changes between one laboratory's films no better than assuming none. In–Zn and In–Ga–Zn oxides read 0.45 to 0.75, and no oxide of Hf or Zr could be checked. Other temperatures are nearly unchecked, and the cold values can be much lower still, as Si₃N₄'s was at 100 K.", "at_300_k_w_per_m_k": 0.818, "along_x_y_and_z_at_300_k_w_per_m_k": [0.824, 0.867, 0.764], "by_temperature_w_per_m_k": {"100 K": 0.473, "150 K": 0.615, "200 K": 0.71, "250 K": 0.775, "300 K": 0.818, "400 K": 0.87, "500 K": 0.898, "600 K": 0.914}}, "dielectric_response": {"method": "Perturbation theory in r²SCAN+rVV10 by our DFT code, on a shifted 2×2×2 mesh, with the ions' part from the harmonic modes at Γ. One soft mode can dominate that part in a cell.", "known_error": "These weren't themselves checked against measurements. In 356 oxide cells both constants were a median 2% above those of a method in VASP, whose static constant erred by about 25% against measured oxides. That one was 1.6 to 1.8 times too high for five of nine films with much La or Zr, and only 0.4 to 0.6 of the four highest measured constants, those of Nb₂O₅, SrTa₂O₆, LaLuO₃ and a bismuth borate.", "electronic_dielectric_constant": 4.26, "static_dielectric_constant": 14.4, "mean_born_charges_e": {"Ga": 2.9, "In": 3.17, "O": -2.08, "Sn": 3.95, "Zn": 2.14}}, "run_times": ["r²SCAN+rVV10 relaxation, perturbation theory with a field and Allen–Feldman sums in our DFT code (95 atoms): 505 s on 16 vCPUs (AMD EPYC)."]}